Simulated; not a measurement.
{"formula": "SrCaAuN", "space_group": "Cmcm", "property": "relaxed structure and formation energy", "method": {"name": "r²SCAN", "program": "our DFT code", "known_error": "On compounds other than oxides and halides in our tests, it missed measured formation enthalpies by 0.06 eV per atom and volumes by 1.6% on average. Its competing phases and elements may have used any of our builds. Put on one zero, their energies agreed within 0.13 meV per atom in nine of ten, but about one magnetic run in fifty ended in another state."}, "notes": ["A learned potential took the relaxation's first steps, and DFT finished it. No distortion of lower symmetry was looked for, except any that an order of spins or orbitals brings, so the crystal may be unstable against one.", "The values with spin–orbit coupling rest on a further run, with no atom moved. All the others leave it out. In our tests on six compounds, our DFT code and VASP differed by 0.01 eV per atom on average in the coupling's effect on the formation energy.", "The hull is built from a list of measured and predicted phases of these elements, in the same method. Most of those were relaxed by a learned potential and then loosely by DFT, which in a few left the potential's cell as it was.", "In our tests the cohesive energies of 22 transition metals missed by 0.4 eV per atom on average, and a compound carries its elements' errors in proportion.", "The formation energy is relative to fcc Sr (ferromagnetic in r²SCAN, unlike the real metal; the moments lower that metal by about 8 meV per Sr atom), fcc Ca, fcc Au and N₂ molecules.", "Our list of phases has no other structure of this formula, so none was compared.", "Its two gaps alone don't show whether spin–orbit coupling has inverted the bands."], "caution": "Some of these results are doubtful; see the notes after them.", "structure": {"cell": {"a": 3.701, "b": 18.985, "c": 4.934}, "sites": [["Sr", "4c", 0, 0.1042, 0.25], ["Ca", "4c", 0, 0.2804, 0.25], ["Au", "4c", 0, 0.4586, 0.25], ["N", "4c", 0, 0.6977, 0.25]], "relaxed_in": "r²SCAN", "before_relaxation": {"source": "a calculated one, made by putting other elements into a structure from the Materials Project or the Crystallography Open Database and relaxing it with the learned potential PET-OMat", "space_group": "Cmcm", "cell": {"a": 3.754, "b": 19.165, "c": 4.95}, "sites": [["Sr", "4c", 0, 0.1048, 0.25], ["Ca", "4c", 0, 0.2806, 0.25], ["Au", "4c", 0, 0.4608, 0.25], ["N", "4c", 0, 0.6983, 0.25]]}}, "values": {"formation_energy_eV_per_atom": -0.871, "energy_above_hull_meV_per_atom": 0, "cohesive_energy_eV_per_atom": 3.89, "band_gap_eV": 0.0, "states_at_fermi_level_per_eV_per_atom": 0.09, "unenhanced_sommerfeld_coefficient_mJ_per_K2_per_mol_of_atoms": 0.21, "density_g_per_cm3": 6.49, "volume_Å3_per_atom": 21.67, "magnetic_order": "none", "formation_energy_with_spin_orbit_eV_per_atom": -0.855, "band_gap_with_spin_orbit_eV": 0.06, "dimensions_of_bonding": 3, "is_polar": false, "nearest_neighbours_Å": {"Ca–N": 2.43, "Sr–N": 2.56, "Au–Au": 2.93}, "neighbours": {"Sr": "2 N at 2.56 Å (92° apart) and 6 Au (4 at 3.31 and 2 at 3.33 Å)", "Ca": "4 N (2 at 2.43 and 2 at 2.50 Å), 4 Ca at 3.29 Å, 1 Sr at 3.34 Å and 1 Au at 3.38 Å", "Au": "2 Au at 2.93 Å (115° apart), 6 Sr (4 at 3.31 and 2 at 3.33 Å) and 1 Ca at 3.38 Å", "N": "4 Ca (2 at 2.43 and 2 at 2.50 Å) and 2 Sr at 2.56 Å [NCa₄Sr₂ octahedron, angles 84 to 99°]"}, "shortest_distances_of_other_pairs_Å": {"Sr–Sr": 3.7}, "lowest_mixture_of_other_formulas": [{"formula": "Ca3N2", "space_group": "Ia-3", "share_of_atoms": 0.417, "formation_energy_eV_per_atom": -0.953, "structure_is_from": "the Materials Project"}, {"formula": "Sr3Au4", "space_group": "Immm", "share_of_atoms": 0.292, "formation_energy_eV_per_atom": -0.812, "structure_is_by_analogy": true}, {"formula": "SrAu", "space_group": "P2_1/m", "share_of_atoms": 0.167, "formation_energy_eV_per_atom": -0.822, "structure_is_from": "the Materials Project"}, {"formula": "SrN2", "space_group": "I4/mmm", "share_of_atoms": 0.125, "formation_energy_eV_per_atom": -0.654, "structure_is_from": "the Materials Project"}], "energy_above_that_mixture_meV_per_atom": -18}, "notes_on_the_results": {"notes": ["The states at the Fermi level are averaged over about 0.1 eV. Its bands overlap so little that this average may be what gives it most of them, so they and the Sommerfeld coefficient are only rough.", "Through its 4 N, Ca shares edges with 4 Ca, and corners with 4 Ca (Ca–N–Ca 99 to 161°). That count leaves out Sr and Au.", "The relaxed crystal is itself among the listed phases, one from our own calculations.", "No moments survive from a start with parallel spins.", "It has no gap, as the valence and conduction bands overlap, by at least 0.05 eV.", "Its bands, in r²SCAN, touch or overlap only slightly, and that functional can close a real gap."]}, "run_times": {"relaxation_and_ground_state": ["Our DFT code, r²SCAN single point, 5 runs (8 atoms): from 6 s (80 k-points, light settings) to 24 s (200 k-points) on 4 vCPUs, summing to 57 s.", "Our DFT code, r²SCAN single point (8 atoms, 560 k-points): 6 s on 16 vCPUs (AMD EPYC).", "Our DFT code, r²SCAN relaxation (8 atoms, 120 k-points, 6 steps): 12 s on 4 vCPUs (Intel Xeon 6975P-C).", "Our DFT code, r²SCAN single point with band energies, 4 runs (8 atoms, 189 k-points): from 8 s (bands at 24 k-points) to 24 s (bands at 127 k-points) on 4 vCPUs (Intel Xeon), summing to 57 s.", "Our DFT code, r²SCAN single point with band energies (8 atoms, 189 k-points, bands at 708 k-points): 3 s on one H100 GPU.", "Our DFT code, r²SCAN single point with density of states (8 atoms, 120 k-points, 960-point k-mesh for the density of states): 12 s on 4 vCPUs (AMD EPYC 9R45).", "Our DFT code, r²SCAN+SOC single point with density of states (8 atoms, 120 k-points, 960-point k-mesh for the density of states): 59 s on 16 vCPUs (AMD EPYC).", "Our DFT code, r²SCAN+SOC single point with band energies, 2 runs (8 atoms, 120 k-points): 36 s (bands at 13 k-points) and 67 s (with a search for the band edges over many further k-points) on 4 vCPUs.", "Together these used 33 vCPU-minutes and 3 s of an H100."]}}